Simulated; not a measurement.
{"formula": "MgAgGa14", "space_group": "P4/mmm", "property": "Bader charges", "method": {"name": "r²SCAN, with Bader's analysis of the density", "program": "our DFT code", "known_error": "In our tests on over 100 crystals, our DFT code's and VASP's mean charges of an element differed by 0.01 e in the median, and by about 0.3 e at most, in perchlorates, where our DFT code's match a calculation with all the electrons."}, "notes": ["Sites are numbered by element in the order of the structure's list, and are given only where an element's atoms differ by 0.05 e or more.", "A Bader charge is not an oxidation state: in a salt it's usually smaller, and in an alloy it also counts how the atoms share the space.", "Our own script averages the atoms' charges, and gives any maximum of the density on a bond between two like atoms of a non-metal or metalloid to those atoms.", "Electrons between the atoms, as in an electride, count as an atom's unless the density has a maximum there."], "values": {"mean_charges_e": {"Mg": 1.56, "Ag": -0.19, "Ga": -0.1}, "charges_of_unlike_sites_e": {"Ga1": 0.02, "Ga2": 0.04, "Ga3": 0.01, "Ga4": -0.25, "Ga5": -0.12}, "mean_basin_volumes_Å3": {"Mg": 6.3, "Ag": 18.7, "Ga": 18.5}}, "structure": {"cell": {"a": 5.866, "c": 8.257}, "sites": [["Mg", "1a", 0, 0, 0], ["Ag", "1c", 0.5, 0.5, 0], ["Ga", "1b", 0, 0, 0.5], ["Ga", "1d", 0.5, 0.5, 0.5], ["Ga", "2e", 0, 0.5, 0.5], ["Ga", "2f", 0, 0.5, 0], ["Ga", "8r", 0.2518, 0.2518, 0.2484]], "relaxed_in": "r²SCAN", "starting_structure": "a calculated one from the Alexandria database"}, "ground_state": {"method": "r²SCAN", "program": "our DFT code", "energy_above_hull_meV_per_atom": 125, "magnetic_order": "none"}, "run_times": {"this_property": ["Our DFT code, r²SCAN single point with Bader charges (16 atoms, 768 k-points): 31 s on 16 vCPUs (Intel Xeon)."]}}